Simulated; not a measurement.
{"formula": "MnTi2(PO4)3", "space_group": "R-3c", "property": "band gap and magnetic moments under pressure", "method": {"name": "r²SCAN+U (U = 1.7 eV on Mn and 1.4 eV on Ti), from cells of slightly less and more volume with the shape and atoms relaxed, at 0 K", "program": "dft", "known_error": "In our tests of r²SCAN on nine mostly stiff crystals without moments, the gap's dE/d ln V was on average 1.0 eV from the measured one and its dE/dP 7 meV per GPa, though a soft crystal's error per GPa can be many times that, and those tests say nothing of a magnet's slopes."}, "notes": ["The remaining notes are on the crystal's structure and ground state.", "In our tests on oxides, the gap in r²SCAN with a U missed measured ones by 0.5 eV on average, and was about as often too wide as too narrow.", "r²SCAN+U can choose the wrong magnetic order, or give one to a crystal that really has none."], "caution": "Some of these results are doubtful; see the notes after them.", "structure": {"cell": {"a": 8.623, "c": 20.936}, "sites": [["Mn", "6b", 0, 0, 0], ["Ti", "12c", 0, 0, 0.1445], ["P", "18e", 0.2934, 0, 0.25], ["O", "36f", -0.003, 0.1914, 0.1901], ["O", "36f", 0.0196, 0.1856, 0.9219]], "relaxed_in": "r²SCAN+U (U = 1.7 eV on Mn and 1.4 eV on Ti)", "starting_structure": "a calculated one from the Materials Project"}, "values": {"gap_slope_with_pressure_meV_per_GPa": -3.0, "gap_slope_with_log_volume_eV": 0.43, "least_direct_gap_slope_with_log_volume_eV": 0.45, "log_moment_slope_with_log_volume": 0.17, "hydrostatic_bulk_modulus_GPa": 140}, "ground_state": {"method": "r²SCAN+U", "program": "dft", "energy_above_hull_meV_per_atom": 1, "band_gap_eV": 0.22, "magnetic_order": "ferrimagnetic", "kind_of_order_is_decided_in_this_method": false}, "notes_on_the_results": {"notes": ["With 1% less and more volume (steps of 0.01 in ln V), and the shape and atoms relaxed, in the same magnetic order, the pressure changes by +1.44 and −1.37 GPa, which is a bulk modulus of 140 GPa. Each 1% of volume changes a by 0.28% and c by 0.43%.", "The r²SCAN+U gap changes by −4 meV when squeezed and by +4 meV when stretched, so dE/d ln V is 0.43 eV and dE/dP is −3.0 meV per GPa.", "The least direct gap changes by −5 meV when squeezed and by +4 meV when stretched, so its dE/d ln V is 0.45 eV and its dE/dP is −3.2 meV per GPa.", "The integral of the spin density's size, which is 0.34 μB per atom, changes by −0.17% when squeezed and by +0.17% when stretched, so d ln m/d ln V is 0.17. The net moment doesn't change.", "A slope of under 1 eV in the volume is within the method's error, so even its sign is unsure.", "The remaining notes are on the crystal's structure and ground state.", "The magnetic order is undecided, since the lowest states are too close to rank with confidence."]}, "run_times": {"this_property": ["r²SCAN+U relaxation in a fixed cell, 5 runs (36 atoms, 108 k-points, spin-polarised): from 27 s (2 steps) to 52 s (6 steps) on 16 vCPUs (AMD EPYC), summing to 3.2 min.", "r²SCAN+U single point with band energies, 3 runs (36 atoms, 108 k-points, bands at 53 k-points, spin-polarised): 32 to 45 s each on 16 vCPUs (AMD EPYC), summing to 1.9 min.", "Together these used 82 vCPU-minutes."]}}